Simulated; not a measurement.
{"formula": "PbBi2S4", "space_group": "Pnma", "property": "the thermal expansion, the Grüneisen parameter, and the volume and bulk modulus when warm", "method": {"name": "quasi-harmonic phonons, starting from the crystal as relaxed in r²SCAN+rVV10", "program": "The DFT code; the learned potential PET-OMAD; the learned potential PET-MAD; the learned potential PET-OMat", "settings": {"functional": "r2SCAN", "axes": false}, "run_in": "r²SCAN+rVV10", "in_general": "Phonons at a few wavevectors are calculated with the crystal pulled and pushed, after relaxing it in the chosen functional. Grüneisen's relation gives the expansion, at the volume of 0 K. Further anharmonicity and magnetic disorder are left out. For 50 simple crystals at 300 K, PBEsol and r²SCAN were typically 5–10% off measurement, and one time in ten a quarter off (Adachi, 2009; Corruccini and Gniewek, 1961; others). The DFT code gives the forces and stresses. Our own scripts take the compliance and the phonons by finite differences, and sum over the modes. Learned potentials, on structures that they relaxed, usually guide the choice of wavevectors and swelling."}, "structure": {"cell": {"a": 11.846, "b": 4.062, "c": 14.552}, "sites": [["Pb", "4c", 0.2426, 0.25, 0.1532], ["Bi", "4c", 0.0699, 0.25, 0.8924], ["Bi", "4c", 0.0943, 0.25, 0.3978], ["S", "4c", 0.0146, 0.25, 0.2139], ["S", "4c", 0.0587, 0.25, 0.5904], ["S", "4c", 0.2653, 0.25, 0.8006], ["S", "4c", 0.3433, 0.25, 0.5148]], "relaxed_in": "r²SCAN+rVV10", "starting_structure": "a measured one from the Crystallography Open Database"}, "values": {"mean_linear_thermal_expansion_at_300_K_by_r²SCAN+rVV10_in_10⁻⁶/K": null, "mean_linear_thermal_expansion_from_300_to_1000_K_by_r²SCAN+rVV10_in_10⁻⁶/K": null, "mean_Grüneisen_parameter_at_300_K_by_r²SCAN+rVV10": null, "thermal_pressure_coefficient_at_300_K_by_r²SCAN+rVV10_in_MPa/K": null, "Reuss_bulk_modulus_at_300_K_by_r²SCAN+rVV10_in_GPa": null, "heat_capacity_at_constant_pressure_at_300_K_by_r²SCAN+rVV10_in_J/(K·mol_of_atoms)": null, "volume_at_300_K_with_vibrations_by_r²SCAN+rVV10_in_Å³_per_atom": null, "mean_linear_thermal_expansion_at_300_K_in_the_full_quasi-harmonic_approximation_by_r²SCAN+rVV10_in_10⁻⁶/K": null, "share_of_the_positive_part_of_the_expansion_at_300_K_that_modes_with_a_negative_Grüneisen_parameter_cancel_by_r²SCAN+rVV10_in_%": null}, "notes_on_the_results": {"notes": ["Thermal expansion, quasi-harmonic to first order, in the DFT code with r²SCAN+rVV10. The expansion isn't settled, since some modes change so steeply with strain that the approximation fails by 300 K, as it does near a soft mode or in a very anharmonic crystal. The mode most at fault lies at 21 cm⁻¹, with 56% of its kinetic energy on Bi, and has a Grüneisen parameter of −42.5. Taken at face value it gives a mean linear coefficient of −0.2 × 10⁻⁶/K. The numbers that follow may be far off, and aren't counted as results. The phonons are frozen waves at 2 special wavevectors, in supercells of up to 56 atoms, with the crystal pulled and pushed by up to 0.8%. The wavevectors were chosen by the learned potential PET-OMAD, which gives 18.1 × 10⁻⁶/K for the mean coefficient, on a structure that the potential relaxed and DFT didn't.", "At 300 K the mean linear coefficient is −0.2 × 10⁻⁶/K. That is for the cell about which the crystal was pulled, since its energy at 0 K has no minimum near enough to be trusted. There the modes' mean Grüneisen parameter is −1.50, and the bulk modulus 3870.5 GPa by Reuss's bound.", "The calculated modes' frequencies follow, in cm⁻¹ in the cell about which the crystal was pulled, with each one's Grüneisen parameter under an even pressure in brackets. At q = (1/2, 0, 0), which stands for 50.0% of the zone: 2 × 21 (−42), 2 × 23 (−9.37), 2 × 34 (−0.52), 2 × 35 (−12), 2 × 38 (−2.50), 2 × 41 (−5.51), 2 × 43 (−2.67), 2 × 45 (−2.21), 2 × 48 (−5.13), 2 × 54 (−0.59), 2 × 57 (−1.77), 2 × 59 (−0.22), 2 × 62 (3.60), 2 × 70 (−3.81), 2 × 84 (−1.22), 2 × 87 (0.71), 2 × 90 (−26), 2 × 92 (−0.74), 2 × 100 (−23), 2 × 113 (−3.51), 2 × 134 (−3.15), 2 × 157 (−3.13), 2 × 157 (−1.03), 2 × 160 (0.16), 2 × 166 (−4.73), 2 × 184 (0.10), 2 × 191 (−0.25), 2 × 197 (1.10), 2 × 202 (0.31), 2 × 217 (3.42), 2 × 219 (−1.96), 2 × 221 (−2.00), 2 × 229 (−0.65), 2 × 235 (1.99), 2 × 243 (−0.87), 2 × 248 (1.93), 2 × 260 (3.95), 2 × 282 (−0.15), 2 × 288 (23), 2 × 310 (26), 2 × 314 (5.49), 2 × 328 (15). At q = (1/2, 1/2, 0), which stands for 50.0% of the zone: 4 × 42 (−1.99), 4 × 45 (−6.04), 4 × 51 (−4.63), 4 × 53 (3.24), 4 × 55 (−7.27), 4 × 63 (−1.95), 4 × 76 (−0.78), 4 × 94 (−2.52), 4 × 100 (−11), 4 × 106 (−13), 4 × 148 (−5.82), 4 × 169 (−0.79), 4 × 178 (1.43), 4 × 186 (0.21), 4 × 201 (−0.45), 4 × 211 (−1.99), 4 × 232 (2.93), 4 × 236 (1.33), 4 × 245 (6.16), 4 × 294 (17), 4 × 314 (15). Here q is in the reciprocal axes of the conventional cell.", "In DFT the crystal is stable at the wavevectors that were calculated, near the volume that zero-point motion gives it. It is stable throughout the zone in the learned potential PET-OMAD, on a structure that the potential relaxed and DFT didn't. But in the learned potentials PET-MAD and PET-OMat, which relax the structure in place of DFT, the crystal doesn't keep its structure. None of the distortions that DFT tried, frozen in with nothing relaxed, lowers its energy noticeably. If it has a very soft mode after all, DFT's wavevectors miss what that adds. Left out are defects, melting and other changes of phase, and any anharmonicity beyond the modes' shift with strain."]}, "run_times": {"this_calculation": ["The learned potential PET-OMAD, relaxation, and quasi-harmonic phonons in supercells (28-atom unit cell): 2.4 min on 4 vCPUs (Intel Xeon).", "The learned potential PET-MAD, relaxation (28 atoms): 16 s on 4 vCPUs (Intel Xeon).", "The learned potential PET-OMat, relaxation (28 atoms): 15 s on 4 vCPUs (Intel Xeon).", "The learned potential PET-MAD, search for soft phonons and shears in small supercells, with nothing relaxed (28-atom unit cell, 8 irreducible q-points): 65 s on 4 vCPUs (Intel Xeon).", "The learned potential PET-OMat, search for soft phonons and shears in small supercells, with nothing relaxed (28-atom unit cell, 8 irreducible q-points): 45 s on 4 vCPUs (Intel Xeon).", "r²SCAN+rVV10 single point, 94 runs: from 9 s (28 atoms, 40 k-points) to 5.2 min (56 atoms, 24 k-points) on 16 vCPUs, summing to 82 min.", "Together these used 22 vCPU-hours."]}}